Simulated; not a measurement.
{"material": "amorphous Ho₀.₉Ge₀.₁O₁.₅₅ on monolayer WSe₂", "family": "amorphous insulators on monolayer channels", "design": {"channel": "WSe2", "host": "Ho", "guest": "Ge", "share": 0.1, "nitrogen": 0}, "what": "one periodic stack of partly crystallised Ho₀.₉Ge₀.₁O₁.₅₅ and monolayer WSe₂, with two interfaces", "formula": "Ho42W12Ge5H8O77Se24", "method": "A stack is periodic, with one perfect trigonal prismatic sheet of 12 formula units between the two faces of a film of the insulator. The film was melted and quenched alone by the learned potential PET-MAD, with every mass set to 25 u, and four hydrogens on each face, which extra anions balance (two H₂O in an oxide). Restraints kept it within 21 Å, the anions apart, and each hydrogen on an anion near its face. That potential, with D3's dispersion, laid the sheet on the film and set the stack's height. Then r²SCAN+rVV10 relaxed its atoms for up to about eight steps at Γ, and r²SCAN at one other k-point lined up the sheet and the film's middle by the potentials at their atoms. The insulator's edges are medians over 6 cells of the glass alone, which PET-MAD quenched and r²SCAN relaxed. They are from PBE0 with 1/ε∞ of exact exchange, in one snapshot of PET-MAD's zero-point and 300 K vibrations. The sheet is cut from the 2H crystal, as r²SCAN+rVV10 relaxes that. Its edges are the free sheet's in HSE06, each moved as spin–orbit coupling moves r²SCAN's. The code is our DFT code, but for the crystal, the spin–orbit shifts and the glass's ε∞, which are VASP's.", "check_against_measurements": {"summary": "This method failed its check, against 20 barriers for holes by photoemission on MoS₂ and WS₂ of one or more layers. A change of insulator was 1.31 eV off (root mean square), where 0.5 was allowed and predicting no change gives 1.28. The values were 1.0 eV off, and the worst, one each of TiO₂ and ZnO, 2.5 eV. Three changes of channel on silica were 0.95 eV off, against 0.57. Six conduction edges by internal photoemission were from 0.4 eV too low to 1.4 eV too high. These figures are from before hydrogen was tethered to the anions in the melt. The channel's gap, which the barrier for electrons subtracts, is unchecked, as are the density, the permittivity and the bonds.", "properties": {}}, "known_limit": "Where our DFT code holds a lanthanide's 4f shell in the core, it uses pslibrary's PAW files with an added f projector. That projector was set by agreement with VASP, so a repeat in VASP isn't wholly independent.", "caveats": ["The barriers rest on the dipoles of the film's faces, which the potential and the assumed amount of hydrogen set, and the standard errors leave that out. The potential feels no long-range field, and nothing keeps a film unpolarised. So a stack's barriers are for the film's middle, between faces whose own can differ by 2 eV. An insulator that is grown on a sheet may meet it quite differently, and its screening of the sheet's gap isn't included.", "A stack has a gap if r²SCAN gives it over 0.3 eV at its one k-point. The others are averaged in, and the mean is unsound if they are the majority.", "The learned potential treated Ho as Y. DFT has Ho with its 4f shell in the core, so the edges leave out any 4f levels.", "By our own rule, a cell is partly crystallised if its cations' strongest Bragg peak is over half a perfect crystal's. Glassy ones have 0.15 to 0.4 of it, and some lie between.", "The hybrid's gaps of these glasses can miss those of real films by about 2 eV either way. Silica's is 9.9 eV against a measured 8.9 (Afanas'ev and Stesmans, 2000).", "The quick quench leaves defects in some films, such as molecules of water, or silicon with under four anions."], "this_stack": {"electron_barrier_ev": 3.222, "hole_barrier_ev": 0.588, "r2scan_gap_at_one_k_point_ev": 0.89}, "mean_of_all_stacks": {"electron_barrier_ev": 2.484, "hole_barrier_ev": 1.325, "percent_with_a_gap": 100.0}, "partly_crystallised": true, "strongest_bragg_peak_of_the_cations": 0.547, "closest_pair_across_without_hydrogen": {"atoms": "Se–Ge", "angstrom": 2.54}, "hydrogens_on_no_anion": 0, "quench_ps": 15.0, "structure_from_learned_potential": {"lattice_angstrom": [[11.424, 0.0, 0.0], [-5.712, 9.894, 0.0], [0.0, 0.0, 26.501]], "sites_fractional": [["W", 0.1739, 0.6634, 0.0594], ["Se", 0.8393, 0.3304, 0.9966], ["Se", 0.8396, 0.3308, 0.1227], ["W", 0.338, 0.9955, 0.0603], ["Se", 0.0065, 0.6637, 0.997], ["Se", 0.0076, 0.6638, 0.1216], ["W", 0.1722, 0.1628, 0.0601], ["Se", 0.8398, 0.8301, 0.9974], ["Se", 0.838, 0.8296, 0.1229], ["W", 0.3393, 0.4972, 0.0592], ["Se", 0.0058, 0.1623, 0.9972], ["Se", 0.0054, 0.1638, 0.1232], ["W", 0.5069, 0.8306, 0.0602], ["Se", 0.1723, 0.496, 0.9965], ["Se", 0.1716, 0.495, 0.1215], ["W", 0.5073, 0.3311, 0.0597], ["Se", 0.1733, 0.9971, 0.9972], ["Se", 0.1721, 0.9971, 0.1235], ["W", 0.6729, 0.6636, 0.0602], ["Se", 0.3398, 0.3295, 0.9971], ["Se", 0.3409, 0.3319, 0.1216], ["W", 0.8396, 0.9965, 0.0604], ["Se", 0.5072, 0.6645, 0.9972], ["Se", 0.5057, 0.6636, 0.1226], ["W", 0.6745, 0.1644, 0.0596], ["Se", 0.3407, 0.8309, 0.9972], ["Se", 0.3395, 0.829, 0.1229], ["W", 0.8393, 0.4967, 0.0597], ["Se", 0.5056, 0.1622, 0.9979], ["Se", 0.507, 0.1632, 0.1218], ["W", 0.0074, 0.8312, 0.0599], ["Se", 0.6732, 0.4973, 0.997], ["Se", 0.6734, 0.497, 0.1228], ["W", 0.0048, 0.3288, 0.0594], ["Se", 0.6736, 0.9968, 0.9972], ["Se", 0.6739, 0.9962, 0.1227], ["O", 0.2331, 0.2617, 0.2392], ["O", 0.2832, 0.4302, 0.6821], ["O", 0.0011, 0.863, 0.7728], ["Ho", 0.3632, 0.5088, 0.3853], ["O", 0.1203, 0.1667, 0.5939], ["Ho", 0.554, 0.6369, 0.7285], ["O", 0.4244, 0.2501, 0.6573], ["O", 0.4852, 0.7524, 0.3564], ["O", 0.6773, 0.5007, 0.3008], ["Ho", 0.4825, 0.1545, 0.812], ["O", 0.3661, 0.5022, 0.3], ["O", 0.8078, 0.4833, 0.8153], ["O", 0.5893, 0.2848, 0.4278], ["O", 0.8196, 0.7437, 0.36], ["O", 0.1688, 0.6024, 0.6388], ["O", 0.0545, 0.4037, 0.7848], ["Ho", 0.1233, 0.0554, 0.2904], ["O", 0.0611, 0.5689, 0.3035], ["Ho", 0.0337, 0.1928, 0.3961], ["Ho", 0.5497, 0.9357, 0.7356], ["Ge", 0.1382, 0.7442, 0.3115], ["Ho", 0.9128, 0.2454, 0.5122], ["Ho", 0.4689, 0.4464, 0.6131], ["O", 0.3153, 0.8277, 0.2972], ["Ho", 0.5776, 0.2907, 0.5077], ["O", 0.8543, 0.483, 0.7059], ["O", 0.3414, 0.5253, 0.5824], ["Ho", 0.456, 0.0758, 0.6237], ["O", 0.0025, 0.3621, 0.6833], ["O", 0.482, 0.4104, 0.5312], ["Ho", 0.3744, 0.8367, 0.3998], ["Ho", 0.4574, 0.3716, 0.281], ["O", 0.5713, 0.6522, 0.6465], ["O", 0.3324, 0.8899, 0.4762], ["O", 0.7683, 0.0297, 0.5449], ["Ge", 0.7038, 0.8628, 0.215], ["O", 0.75, 0.7524, 0.5576], ["O", 0.1309, 0.7568, 0.379], ["Ho", 0.7931, 0.7032, 0.6285], ["O", 0.3377, 0.1438, 0.482], ["O", 0.8755, 0.9669, 0.6495], ["Ho", 0.9944, 0.8404, 0.4122], ["O", 0.7797, 0.5669, 0.4746], ["O", 0.1264, 0.6972, 0.7597], ["Ge", 0.0523, 0.0292, 0.6364], ["O", 0.9192, 0.2778, 0.5938], ["O", 0.6874, 0.1784, 0.313], ["O", 0.657, 0.834, 0.765], ["O", 0.8647, 0.5802, 0.2296], ["Ho", 0.8116, 0.4013, 0.2838], ["O", 0.5736, 0.2649, 0.2417], ["Ho", 0.303, 0.2702, 0.7189], ["O", 0.0399, 0.1777, 0.3097], ["Ho", 0.6948, 0.1743, 0.3951], ["O", 0.8007, 0.377, 0.5312], ["O", 0.0586, 0.8287, 0.2847], ["O", 0.4616, 0.3739, 0.3612], ["Ho", 0.0371, 0.5051, 0.399], ["Ho", 0.411, 0.7114, 0.6303], ["O", 0.1184, 0.0677, 0.6976], ["O", 0.5073, 0.4295, 0.7431], ["O", 0.8633, 0.9331, 0.2501], ["O", 0.6221, 0.698, 0.2434], ["O", 0.26, 0.5896, 0.2282], ["O", 0.9247, 0.3049, 0.2544], ["O", 0.0435, 0.5842, 0.4819], ["Ho", 0.3606, 0.1776, 0.3944], ["O", 0.4894, 0.7212, 0.4999], ["Ho", 0.4409, 0.7126, 0.2768], ["Ho", 0.8543, 0.2913, 0.7426], ["O", 0.2812, 0.9146, 0.6698], ["O", 0.7787, 0.7068, 0.7148], ["Ho", 0.6839, 0.8399, 0.3978], ["O", 0.5827, 0.2613, 0.8786], ["Ho", 0.6781, 0.4971, 0.3863], ["Ho", 0.7691, 0.0864, 0.6315], ["Ho", 0.2103, 0.9385, 0.7439], ["Ho", 0.5464, 0.9319, 0.5163], ["O", 0.6308, 0.2087, 0.7547], ["Ho", 0.2318, 0.2689, 0.5061], ["Ho", 0.8266, 0.1024, 0.2873], ["O", 0.7879, 0.0823, 0.7218], ["O", 0.2665, 0.6166, 0.4273], ["Ho", 0.8606, 0.4202, 0.623], ["Ho", 0.1355, 0.3954, 0.2796], ["O", 0.8099, 0.0477, 0.3671], ["Ho", 0.627, 0.3597, 0.7007], ["O", 0.0841, 0.9015, 0.4909], ["Ho", 0.6179, 0.6311, 0.4986], ["O", 0.6135, 0.933, 0.2502], ["Ho", 0.9091, 0.9402, 0.5256], ["O", 0.6806, 0.4798, 0.6266], ["O", 0.5518, 0.9417, 0.6481], ["O", 0.3963, 0.9497, 0.7836], ["O", 0.1321, 0.3915, 0.5254], ["Ho", 0.815, 0.7104, 0.2788], ["Ge", 0.2586, 0.9754, 0.505], ["O", 0.4526, 0.0466, 0.3707], ["O", 0.8209, 0.8451, 0.4565], ["Ge", 0.8968, 0.5512, 0.5136], ["Ho", 0.1348, 0.3807, 0.6148], ["Ho", 0.8639, 0.9268, 0.7364], ["Ho", 0.9001, 0.6433, 0.7635], ["O", 0.4007, 0.7067, 0.7167], ["O", 0.9444, 0.6218, 0.5761], ["O", 0.5953, 0.9654, 0.4358], ["O", 0.131, 0.4025, 0.3625], ["O", 0.9062, 0.284, 0.4308], ["O", 0.2596, 0.3095, 0.4284], ["O", 0.1181, 0.0374, 0.3768], ["Ho", 0.177, 0.5448, 0.7178], ["Ho", 0.162, 0.786, 0.6069], ["O", 0.3414, 0.7884, 0.5679], ["Ho", 0.4755, 0.0606, 0.2904], ["O", 0.0192, 0.8718, 0.6134], ["O", 0.2733, 0.9917, 0.5703], ["O", 0.5738, 0.6056, 0.4184], ["O", 0.8301, 0.4318, 0.3665], ["O", 0.3084, 0.1418, 0.7775], ["O", 0.0198, 0.1357, 0.4829], ["O", 0.6843, 0.2304, 0.6499], ["O", 0.3401, 0.1448, 0.3027], ["Ho", 0.2664, 0.6168, 0.5106], ["O", 0.5493, 0.1149, 0.5481], ["H", 0.5769, 0.2606, 0.2054], ["H", 0.9512, 0.6209, 0.2133], ["H", 0.2329, 0.2589, 0.2029], ["H", 0.2073, 0.628, 0.2162], ["H", 0.053, 0.4345, 0.8184], ["H", 0.1835, 0.7235, 0.7892], ["H", 0.7452, 0.4312, 0.8418], ["H", 0.5832, 0.2745, 0.9142]]}, "structure_after_r2scan": {"lattice_angstrom": [[11.424, 0.0, 0.0], [-5.712, 9.894, 0.0], [0.0, 0.0, 26.501]], "sites_fractional": [["W", 0.1928, 0.5965, 0.0669], ["Se", 0.8577, 0.2622, 0.0038], ["Se", 0.8598, 0.2637, 0.131], ["W", 0.3604, 0.9297, 0.0669], ["Se", 0.0256, 0.5958, 0.0041], ["Se", 0.0268, 0.5954, 0.1302], ["W", 0.1926, 0.0964, 0.0666], ["Se", 0.8597, 0.7622, 0.0037], ["Se", 0.859, 0.7612, 0.1307], ["W", 0.3585, 0.428, 0.066], ["Se", 0.0258, 0.0956, 0.0035], ["Se", 0.0277, 0.0971, 0.1303], ["W", 0.5219, 0.7579, 0.0671], ["Se", 0.1909, 0.4287, 0.0036], ["Se", 0.1918, 0.4284, 0.1294], ["W", 0.5257, 0.2618, 0.0664], ["Se", 0.1921, 0.9285, 0.0041], ["Se", 0.1929, 0.9297, 0.13], ["W", 0.6919, 0.5967, 0.0668], ["Se", 0.3592, 0.2615, 0.003], ["Se", 0.36, 0.2627, 0.1292], ["W", 0.8631, 0.9285, 0.0671], ["Se", 0.5251, 0.5954, 0.0032], ["Se", 0.5225, 0.5911, 0.13], ["W", 0.6922, 0.0991, 0.0676], ["Se", 0.359, 0.7624, 0.0036], ["Se", 0.3582, 0.7628, 0.1302], ["W", 0.8599, 0.429, 0.0672], ["Se", 0.5265, 0.0956, 0.0035], ["Se", 0.5244, 0.0965, 0.1305], ["W", 0.025, 0.7616, 0.0673], ["Se", 0.6934, 0.4299, 0.0039], ["Se", 0.6926, 0.4299, 0.1295], ["W", 0.0239, 0.2613, 0.0668], ["Se", 0.6925, 0.929, 0.0058], ["Se", 0.693, 0.9266, 0.1279], ["O", 0.2326, 0.2866, 0.242], ["O", 0.2755, 0.441, 0.6761], ["O", 0.9978, 0.8804, 0.7644], ["Ho", 0.3595, 0.5313, 0.3858], ["O", 0.1194, 0.1845, 0.5889], ["Ho", 0.5526, 0.6523, 0.722], ["O", 0.4198, 0.2625, 0.6534], ["O", 0.4794, 0.7765, 0.3558], ["O", 0.6727, 0.5253, 0.3005], ["Ho", 0.4768, 0.1607, 0.8075], ["O", 0.3629, 0.5263, 0.3009], ["O", 0.8155, 0.5262, 0.8151], ["O", 0.5838, 0.3059, 0.4275], ["O", 0.8194, 0.7596, 0.3592], ["O", 0.1706, 0.6188, 0.6334], ["O", 0.0435, 0.4196, 0.7776], ["Ho", 0.1258, 0.0796, 0.2946], ["O", 0.0531, 0.595, 0.304], ["Ho", 0.0307, 0.2162, 0.3968], ["Ho", 0.5431, 0.9428, 0.7286], ["Ge", 0.1321, 0.7696, 0.3131], ["Ho", 0.9052, 0.2605, 0.5097], ["Ho", 0.46, 0.4575, 0.6104], ["O", 0.309, 0.8512, 0.2971], ["Ho", 0.5754, 0.315, 0.5074], ["O", 0.8459, 0.499, 0.7004], ["O", 0.3367, 0.5401, 0.5761], ["Ho", 0.4506, 0.0901, 0.6211], ["O", 0.9969, 0.3842, 0.6767], ["O", 0.4744, 0.4288, 0.5287], ["Ho", 0.3671, 0.8591, 0.4003], ["Ho", 0.4536, 0.3939, 0.2833], ["O", 0.5656, 0.6628, 0.6407], ["O", 0.3285, 0.9157, 0.4744], ["O", 0.7602, 0.0452, 0.5408], ["Ge", 0.6907, 0.887, 0.2225], ["O", 0.7454, 0.77, 0.5546], ["O", 0.1286, 0.784, 0.38], ["Ho", 0.7885, 0.7101, 0.6228], ["O", 0.3323, 0.1678, 0.4817], ["O", 0.8764, 0.9894, 0.6438], ["Ho", 0.9909, 0.8661, 0.412], ["O", 0.7636, 0.5769, 0.4757], ["O", 0.1235, 0.7144, 0.7514], ["Ge", 0.0516, 0.0454, 0.6312], ["O", 0.9117, 0.289, 0.5905], ["O", 0.6831, 0.2013, 0.3143], ["O", 0.654, 0.848, 0.758], ["O", 0.8662, 0.6038, 0.2312], ["Ho", 0.8078, 0.4251, 0.287], ["O", 0.5635, 0.2848, 0.2438], ["Ho", 0.3014, 0.2846, 0.7139], ["O", 0.0327, 0.1956, 0.3101], ["Ho", 0.6882, 0.1965, 0.3963], ["O", 0.7966, 0.3911, 0.5285], ["O", 0.0524, 0.854, 0.2852], ["O", 0.4598, 0.3993, 0.3621], ["Ho", 0.0318, 0.5251, 0.399], ["Ho", 0.4065, 0.7242, 0.625], ["O", 0.1205, 0.0848, 0.6919], ["O", 0.5032, 0.4468, 0.736], ["O", 0.8533, 0.9579, 0.247], ["O", 0.6085, 0.7194, 0.2408], ["O", 0.2439, 0.6028, 0.2296], ["O", 0.9206, 0.3286, 0.2576], ["O", 0.0359, 0.6054, 0.4795], ["Ho", 0.3602, 0.2035, 0.3959], ["O", 0.4842, 0.7435, 0.4959], ["Ho", 0.4232, 0.7298, 0.2788], ["Ho", 0.8465, 0.3031, 0.7347], ["O", 0.276, 0.9281, 0.665], ["O", 0.7754, 0.7228, 0.7077], ["Ho", 0.6728, 0.8632, 0.4016], ["O", 0.5435, 0.2274, 0.8815], ["Ho", 0.6744, 0.5221, 0.3872], ["Ho", 0.7619, 0.0987, 0.6268], ["Ho", 0.2065, 0.956, 0.7377], ["Ho", 0.5374, 0.9518, 0.5155], ["O", 0.6333, 0.2397, 0.7538], ["Ho", 0.2261, 0.2911, 0.5052], ["Ho", 0.8225, 0.1282, 0.2905], ["O", 0.779, 0.0949, 0.715], ["O", 0.2599, 0.6376, 0.4255], ["Ho", 0.8521, 0.4304, 0.6192], ["Ho", 0.1311, 0.4103, 0.2811], ["O", 0.8038, 0.0667, 0.3679], ["Ho", 0.6215, 0.3743, 0.6964], ["O", 0.0787, 0.9237, 0.4898], ["Ho", 0.6054, 0.6463, 0.4987], ["O", 0.6021, 0.9601, 0.2488], ["Ho", 0.902, 0.9593, 0.5238], ["O", 0.6703, 0.4871, 0.6199], ["O", 0.5447, 0.9538, 0.6419], ["O", 0.394, 0.9625, 0.7757], ["O", 0.122, 0.41, 0.5223], ["Ho", 0.8116, 0.731, 0.28], ["Ge", 0.2532, 0.9988, 0.5039], ["O", 0.4475, 0.0689, 0.3713], ["O", 0.8188, 0.8652, 0.4545], ["Ge", 0.8883, 0.5662, 0.512], ["Ho", 0.1286, 0.3972, 0.6104], ["Ho", 0.8589, 0.94, 0.7288], ["Ho", 0.8994, 0.6621, 0.7562], ["O", 0.3982, 0.7198, 0.7101], ["O", 0.9356, 0.6355, 0.5747], ["O", 0.5889, 0.9887, 0.4355], ["O", 0.1265, 0.4236, 0.362], ["O", 0.9025, 0.3062, 0.4287], ["O", 0.2545, 0.3323, 0.4273], ["O", 0.1165, 0.0619, 0.3772], ["Ho", 0.1725, 0.5597, 0.7121], ["Ho", 0.1585, 0.8015, 0.6029], ["O", 0.3358, 0.8053, 0.5638], ["Ho", 0.4706, 0.0846, 0.2925], ["O", 0.0136, 0.8847, 0.6098], ["O", 0.2688, 0.0084, 0.5691], ["O", 0.5702, 0.63, 0.4179], ["O", 0.8254, 0.4566, 0.3673], ["O", 0.3094, 0.1568, 0.7718], ["O", 0.0148, 0.1557, 0.4807], ["O", 0.681, 0.2429, 0.649], ["O", 0.3391, 0.1708, 0.3055], ["Ho", 0.2609, 0.6331, 0.5085], ["O", 0.5431, 0.136, 0.546], ["H", 0.5806, 0.2881, 0.2081], ["H", 0.9612, 0.6453, 0.224], ["H", 0.2336, 0.2819, 0.2059], ["H", 0.1788, 0.6314, 0.2235], ["H", 0.0428, 0.4525, 0.811], ["H", 0.1877, 0.7451, 0.7791], ["H", 0.7492, 0.467, 0.8389], ["H", 0.5812, 0.2645, 0.9136]]}, "definitions": "The barrier for holes is the channel's valence edge less the insulator's, and that for electrons is the insulator's conduction edge less the channel's. By our own rule, the glass's valence edge passes over one filled level for every 20 anions, which in oxides usually puts it 0.2 to 0.7 eV under the highest, and with nitrogen can put it further. Its conduction edge passes over up to as many empty levels that are spread over fewer than ten atoms.", "run_times": ["r²SCAN and HSE06 on the channel in our DFT code, 2 runs (3 to 12 atoms): 24 to 45 s each on 16 vCPUs (AMD EPYC, Intel Xeon).", "melt, quench and vibrations of the glass with PET-MAD, 6 runs (102 atoms): 1,863 to 2,447 s each on 4 vCPUs (AMD EPYC).", "r²SCAN relaxation of the glass in our DFT code, 6 runs (102 atoms): 233 to 535 s each on 16 vCPUs (AMD EPYC, Intel Xeon).", "levels of the glass in our DFT code, once with HSE06 and twice with dielectric-dependent PBE0, 6 runs (102 atoms): 219 to 376 s each on 16 vCPUs (AMD EPYC).", "melt and quench of the film with PET-MAD, 16 runs (132 atoms): 800 to 4,768 s each on 4 vCPUs (AMD EPYC, Intel Xeon).", "relaxation of the sheet on the film with PET-MAD and D3, 16 runs (168 atoms): 391 to 791 s each on 4 vCPUs (AMD EPYC).", "r²SCAN+rVV10 relaxation of the stack in our DFT code, 16 runs (168 atoms): 92 to 549 s each on 16 vCPUs (AMD EPYC, Intel Xeon)."]}